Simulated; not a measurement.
{"material": "amorphous SiO₂/largely crystalline HfO₂ with an oxide layer of Pa, at 3.6×10¹⁴ cations/cm²", "family": "thinner and thicker dipole layers between amorphous silica and largely crystalline hafnia", "design": {"dopant": "Pa", "codopant": null, "share": 50, "cations": 4}, "added_cations_1e14_per_cm2": {"Pa": 3.63}, "method": "Learned potentials made this structure. NEP89 quenched the two films, and PET-MAD relaxed them, and then, with every mass set to 25 u, melted the middle of the stack at 5000 K, held it at 3200 K for 4.5 ps, cooled it to 1400 K in 9 ps and then to 100 K, and relaxed it. r²SCAN at 500 eV (PAW, Γ point, dipole correction) then relaxed it for up to 12 steps, towards 0.12 eV/Å. Atoms tagged 0 stayed where the potentials put them, and those tagged 2 moved as one body. The undoped stacks' and crystalline oxides' values were calculated beforehand in the DFT code, with the same PAW files. A threshold shift is the vacuum step of a blank, which is the same stack with a layer of HfO₂, less this stack's. The blank's layer has as many cations as this one. What HSE06 adds to the blank is taken from a blank with eight. No cell was tested for whether bonds still join the silica to the hafnia.", "check_against_measurements": "At this dose the method failed its check. With La, Al and Y, mean shifts from the blank were 0.165 V off, where predicting no shift gives 0.166, though the three came out in the measured order. From the stack with no layer, which wasn't the check's zero, they were 0.05 V off. The measured values were interpolated or scaled from other doses, and the other elements and quantities are unchecked at this one. No measured shift was compared for Pa.", "limits": "There is no silicon channel, gate metal or fixed charge, and the layer was put at the interface by hand. The potentials have no explicit long-range electrostatics. PET-MAD's energies favour large dipoles more than r²SCAN's do, so it probably exaggerates differences between layers. The slab's free faces can set its gap. The melt's height is fixed by an assumed volume for each oxide, which the added thickness mostly repeats.", "note": "This is one small glass. Its step scatters from glass to glass by 0.6 to 1.2 V, depending on the layer, so only the mean of many is a prediction. A state's shares are as the DFT code divides it among the atoms, and another division would give other shares.", "zero_of_the_shifts": "The blank only adds HfO₂ to HfO₂, which should shift nothing, yet its vacuum step lies 0.21 ± 0.05 V from that of the stack with no layer, for an unknown cause. So the zero of these shifts is unsure by about that much, and those from the blank were mostly more negative than the measured ones.", "threshold_shift_of_all_cells_V": {"mean": -0.233, "standard_error": 0.067, "cells": 126, "mean_from_the_stack_with_no_layer": -0.027}, "r2SCAN": {"vacuum_step_hafnia_less_silica_eV": -0.949, "slab_gap_eV": 3.18, "highest_filled_state_shares": {"O": 0.94, "Si": 0.0, "Hf": 0.05, "Pa": 0.01}, "lowest_empty_state_shares": {"O": 0.09, "Si": 0.0, "Hf": 0.0, "Pa": 0.91}, "threshold_shift_V": -0.274, "largest_force_left_eV_per_angstrom": 0.105, "dopants": {"Pa": {"effective_coordination_number": 5.05, "oxygen_bond_angstrom": 2.143, "share_of_its_oxygens_on_Si": 0.12, "share_of_its_oxygens_on_Hf": 0.65}}, "Si_O_Si_bridges": 46, "oxygens_on_one_Si": 4, "O_O_bonds": 0}, "structure_from_the_learned_potentials": {"cell_angstrom": [10.5, 10.5, 28.0], "elements": "O O Si O Si O Si O O O O Si O Si O O Si O O O O O O Si O O O O Si O O O Si Si Si O O Si O O Si O Si O O Si Si O O Si O Si Si O Si Si O O O O O O O O O O O Si O O Si Si Hf O O Hf O Hf Hf O O O O O O Hf O Hf O O O O O Hf Hf O Hf Hf O O Hf Hf O O Hf Hf Hf O O Hf O Hf O O O O O O Hf Hf O O O Hf O Hf O O O O O O O O O O O O Hf O O O Hf Hf O Pa O O O Pa O Pa Pa O O O O O", "tags": "11100011000100101010111111001111011110100100110001010000101110011011010122222211221222221121222212211121121121211122221212121121112111112112112111111111111111", "positions_angstrom": [[6.987, 2.71, 10.304], [3.307, 5.55, 9.823], [0.571, 6.753, 10.858], [10.055, 2.446, 8.877], [4.059, 4.326, 5.927], [10.076, 6.903, 7.719], [3.15, 5.933, 11.387], [5.293, 1.879, 12.412], [9.13, 8.247, 5.84], [6.52, 6.773, 7.682], [8.006, 0.011, 5.772], [4.333, 8.715, 10.63], [5.602, 4.932, 5.861], [1.937, 6.441, 5.619], [1.352, 7.447, 9.637], [5.473, 0.71, 6.51], [6.636, 5.442, 12.028], [7.048, 4.171, 7.914], [7.91, 6.463, 12.085], [9.766, 10.467, 7.625], [8.959, 0.404, 10.133], [5.628, 8.164, 9.845], [3.405, 9.455, 9.475], [2.989, 0.514, 9.23], [4.812, 3.517, 9.28], [10.039, 7.88, 11.431], [3.003, 5.303, 5.081], [2.064, 6.485, 7.244], [8.961, 0.251, 11.777], [3.362, 2.982, 14.674], [2.019, 3.396, 9.205], [3.607, 4.643, 12.24], [3.913, 1.186, 6.354], [8.811, 6.987, 10.825], [6.359, 3.909, 9.394], [4.587, 9.846, 11.794], [1.596, 6.081, 11.851], [9.46, 9.825, 6.135], [6.467, 5.219, 10.41], [7.665, 1.368, 7.967], [1.809, 9.397, 5.877], [8.108, 7.701, 9.599], [6.841, 5.403, 6.859], [6.835, 9.361, 7.886], [8.286, 9.457, 12.422], [0.924, 2.368, 9.777], [6.793, 7.977, 8.741], [0.389, 10.054, 5.351], [3.007, 0.001, 5.644], [4.078, 0.891, 11.834], [3.948, 2.685, 5.635], [3.385, 4.207, 8.952], [1.074, 7.456, 8.08], [0.328, 6.162, 5.314], [9.141, 1.09, 8.641], [9.542, 6.713, 6.192], [0.819, 8.769, 18.723], [3.537, 4.511, 7.408], [3.914, 1.328, 10.288], [6.735, 3.872, 12.673], [9.829, 5.771, 10.368], [3.166, 1.264, 7.799], [1.465, 8.93, 7.439], [0.782, 2.636, 11.366], [3.744, 7.445, 11.436], [2.218, 7.992, 5.115], [10.484, 0.394, 12.343], [6.799, 2.396, 11.884], [8.254, 5.712, 6.079], [1.446, 0.819, 9.614], [6.946, 0.243, 7.016], [1.063, 1.577, 12.597], [9.832, 8.825, 22.481], [2.828, 2.327, 20.913], [8.077, 4.731, 22.908], [8.081, 0.917, 21.393], [9.826, 2.33, 20.91], [4.579, 0.917, 21.396], [4.663, 5.24, 17.454], [3.166, 9.486, 18.22], [2.828, 7.575, 20.896], [1.08, 9.969, 22.913], [8.032, 6.335, 19.134], [8.083, 9.974, 22.914], [9.83, 5.048, 21.094], [6.33, 8.826, 22.485], [6.328, 10.302, 21.104], [1.082, 6.163, 21.376], [1.116, 9.154, 16.025], [4.616, 5.326, 15.341], [4.576, 9.973, 22.919], [4.67, 3.811, 18.996], [9.835, 7.576, 20.894], [2.83, 3.581, 22.494], [6.329, 3.584, 22.489], [8.078, 2.288, 22.865], [2.876, 2.695, 18.818], [9.828, 3.582, 22.492], [9.831, 10.302, 21.098], [6.048, 9.545, 18.155], [6.514, 7.718, 18.764], [4.666, 4.135, 13.785], [4.581, 2.286, 22.87], [2.688, 1.385, 17.129], [6.459, 2.736, 18.729], [1.08, 0.916, 21.392], [9.877, 2.444, 18.691], [6.218, 8.439, 13.914], [1.08, 7.527, 22.852], [4.583, 0.209, 17.388], [1.08, 4.725, 22.91], [8.434, 4.994, 16.875], [7.948, 6.143, 15.268], [8.384, 8.787, 18.543], [6.33, 5.049, 21.088], [8.083, 7.533, 22.847], [6.325, 2.328, 20.909], [2.832, 5.046, 21.096], [2.666, 7.639, 18.813], [8.081, 6.166, 21.374], [5.566, 5.994, 13.043], [4.581, 4.73, 22.91], [6.443, 4.281, 17.186], [2.83, 8.824, 22.484], [1.156, 1.08, 19.319], [9.861, 7.383, 18.803], [1.076, 2.282, 22.866], [4.574, 6.62, 19.196], [5.885, 6.997, 17.021], [6.359, 1.398, 17.165], [6.332, 7.579, 20.895], [1.134, 6.355, 19.305], [9.945, 6.457, 17.047], [3.042, 6.859, 16.98], [1.038, 3.484, 18.605], [8.13, 9.471, 15.774], [4.583, 7.532, 22.847], [9.785, 3.566, 16.55], [7.918, 10.453, 17.48], [2.83, 10.3, 21.1], [2.868, 7.55, 14.22], [4.53, 1.271, 19.209], [4.58, 6.165, 21.375], [1.261, 10.38, 17.624], [10.237, 7.548, 14.089], [8.24, 8.063, 14.172], [8.027, 1.512, 12.346], [9.887, 0.811, 17.377], [0.777, 2.228, 14.036], [1.201, 7.155, 15.511], [2.643, 1.076, 12.555], [1.541, 3.26, 15.739], [4.726, 7.647, 15.099], [8.015, 1.181, 19.248], [1.311, 5.129, 14.938], [4.47, 9.62, 15.73], [8.294, 3.686, 18.712], [3.011, 4.057, 17.158]]}, "structure_after_r2SCAN": {"cell_angstrom": [10.5, 10.5, 28.0], "elements": "O O Si O Si O Si O O O O Si O Si O O Si O O O O O O Si O O O O Si O O O Si Si Si O O Si O O Si O Si O O Si Si O O Si O Si Si O Si Si O O O O O O O O O O O Si O O Si Si Hf O O Hf O Hf Hf O O O O O O Hf O Hf O O O O O Hf Hf O Hf Hf O O Hf Hf O O Hf Hf Hf O O Hf O Hf O O O O O O Hf Hf O O O Hf O Hf O O O O O O O O O O O O Hf O O O Hf Hf O Pa O O O Pa O Pa Pa O O O O O", "tags": "11100011000100101010111111001111011110100100110001010000101110011011010122222211221222221121222212211121121121211122221212121121112111112112112111111111111111", "positions_angstrom": [[7.02, 2.738, 10.288], [3.329, 5.577, 9.808], [0.609, 6.738, 10.849], [10.055, 2.446, 8.877], [4.059, 4.326, 5.927], [10.076, 6.903, 7.719], [3.19, 5.956, 11.377], [5.374, 1.904, 12.38], [9.13, 8.247, 5.84], [6.52, 6.773, 7.682], [8.006, 0.011, 5.772], [4.346, 8.74, 10.622], [5.602, 4.932, 5.861], [1.937, 6.441, 5.619], [1.371, 7.46, 9.631], [5.473, 0.71, 6.51], [6.69, 5.504, 11.98], [7.048, 4.171, 7.914], [7.982, 6.484, 12.054], [9.766, 10.467, 7.625], [8.998, 0.428, 10.137], [5.639, 8.159, 9.852], [3.42, 9.479, 9.472], [3.005, 0.538, 9.24], [4.822, 3.54, 9.295], [10.077, 7.861, 11.435], [3.003, 5.303, 5.081], [2.064, 6.485, 7.244], [9.049, 0.332, 11.778], [3.528, 3.057, 14.634], [2.023, 3.419, 9.18], [3.701, 4.688, 12.222], [3.913, 1.186, 6.354], [8.855, 6.992, 10.779], [6.369, 3.929, 9.391], [4.644, 9.879, 11.767], [1.628, 6.047, 11.83], [9.46, 9.825, 6.135], [6.51, 5.258, 10.373], [7.665, 1.368, 7.967], [1.809, 9.397, 5.877], [8.13, 7.726, 9.581], [6.841, 5.403, 6.859], [6.835, 9.361, 7.886], [8.404, 9.521, 12.392], [0.932, 2.396, 9.774], [6.793, 7.977, 8.741], [0.389, 10.054, 5.351], [3.007, 0.001, 5.644], [4.143, 0.929, 11.813], [3.948, 2.685, 5.635], [3.394, 4.223, 8.955], [1.074, 7.456, 8.08], [0.328, 6.162, 5.314], [9.141, 1.09, 8.641], [9.542, 6.713, 6.192], [1.187, 8.883, 18.602], [3.537, 4.511, 7.408], [3.963, 1.353, 10.266], [6.795, 3.934, 12.637], [9.869, 5.778, 10.314], [3.166, 1.264, 7.799], [1.465, 8.93, 7.439], [0.83, 2.707, 11.362], [3.721, 7.488, 11.414], [2.218, 7.992, 5.115], [10.563, 0.491, 12.362], [6.862, 2.441, 11.87], [8.254, 5.712, 6.079], [1.471, 0.852, 9.637], [6.946, 0.243, 7.016], [1.151, 1.675, 12.609], [10.208, 8.965, 22.415], [3.205, 2.468, 20.846], [8.454, 4.872, 22.841], [8.457, 1.058, 21.326], [10.203, 2.47, 20.843], [4.956, 1.058, 21.329], [4.994, 5.323, 17.434], [3.533, 9.638, 18.193], [3.205, 7.716, 20.83], [1.456, 10.11, 22.847], [8.401, 6.446, 19.025], [8.46, 10.114, 22.847], [10.207, 5.188, 21.027], [6.707, 8.966, 22.419], [6.705, 10.442, 21.037], [1.458, 6.303, 21.309], [1.517, 9.346, 15.938], [4.936, 5.388, 15.322], [4.953, 10.113, 22.852], [5.022, 3.935, 18.977], [10.212, 7.716, 20.827], [3.207, 3.721, 22.428], [6.706, 3.724, 22.423], [8.454, 2.428, 22.798], [3.24, 2.799, 18.75], [10.205, 3.722, 22.425], [10.208, 10.442, 21.031], [6.411, 9.659, 18.078], [6.873, 7.84, 18.693], [4.798, 4.214, 13.766], [4.958, 2.426, 22.803], [3.044, 1.507, 17.053], [6.802, 2.832, 18.671], [1.457, 1.057, 21.325], [10.207, 2.553, 18.65], [6.577, 8.422, 13.932], [1.456, 7.667, 22.785], [4.948, 0.312, 17.299], [1.457, 4.866, 22.843], [8.738, 5.16, 16.874], [8.284, 6.213, 15.207], [8.743, 8.914, 18.482], [6.706, 5.189, 21.021], [8.459, 7.674, 22.78], [6.702, 2.468, 20.842], [3.208, 5.186, 21.029], [3.042, 7.789, 18.764], [8.457, 6.306, 21.307], [5.623, 6.099, 12.969], [4.958, 4.87, 22.843], [6.781, 4.38, 17.165], [3.206, 8.964, 22.417], [1.521, 1.215, 19.257], [10.225, 7.522, 18.75], [1.452, 2.423, 22.8], [4.933, 6.757, 19.138], [6.231, 7.087, 16.969], [6.724, 1.504, 17.074], [6.708, 7.719, 20.828], [1.509, 6.498, 19.234], [10.285, 6.616, 16.983], [3.406, 7.025, 16.906], [1.379, 3.575, 18.445], [8.527, 9.549, 15.717], [4.96, 7.673, 22.78], [10.071, 3.723, 16.514], [8.286, 10.562, 17.391], [3.206, 10.441, 21.034], [3.18, 7.596, 14.224], [4.92, 1.401, 19.119], [4.957, 6.305, 21.308], [1.627, 10.516, 17.545], [10.598, 7.734, 14.064], [8.591, 8.125, 14.109], [8.115, 1.597, 12.339], [10.254, 0.951, 17.299], [0.934, 2.351, 14.048], [1.522, 7.315, 15.507], [2.714, 1.129, 12.535], [1.749, 3.374, 15.764], [5.051, 7.691, 15.07], [8.381, 1.288, 19.176], [1.631, 5.25, 14.994], [4.798, 9.679, 15.68], [8.634, 3.798, 18.7], [3.366, 4.152, 17.117]]}, "run_times": ["melt and quench of 2 cells with the learned potential PET-MAD, 64 runs (158 atoms): 2,570 to 5,644 s each on 4 vCPUs (AMD EPYC, Intel Xeon).", "r²SCAN relaxation, 128 runs (158 atoms): 248 to 4,506 s each on 16 vCPUs (AMD EPYC, Intel Xeon).", "HSE06 single point, 4 runs (158 atoms): 393 to 903 s each on 16 vCPUs (AMD EPYC, Intel Xeon)."]}